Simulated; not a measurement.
{"material": "amorphous Zr₀.₈Ta₀.₂O₂.₁ on monolayer WS₂", "family": "amorphous insulators on monolayer channels", "design": {"channel": "WS2", "host": "Zr", "guest": "Ta", "share": 0.2, "nitrogen": 0}, "what": "one periodic stack of amorphous Zr₀.₈Ta₀.₂O₂.₁ and monolayer WS₂, with two interfaces", "formula": "Ta8W12Zr32H8O88S24", "method": "A stack is periodic, with one perfect trigonal prismatic sheet of 12 formula units between the two faces of a film of the insulator. The film was melted and quenched alone by the learned potential PET-MAD, with every mass set to 25 u, and four hydrogens on each face, which extra anions balance (two H₂O in an oxide). Restraints kept it within 21 Å, the anions apart, and each hydrogen on an anion near its face. That potential, with D3's dispersion, laid the sheet on the film and set the stack's height. Then r²SCAN+rVV10 relaxed its atoms for up to about eight steps at Γ, and r²SCAN at one other k-point lined up the sheet and the film's middle by the potentials at their atoms. The insulator's edges are medians over 6 cells of the glass alone, which PET-MAD quenched and r²SCAN relaxed. They are from PBE0 with 1/ε∞ of exact exchange, in one snapshot of PET-MAD's zero-point and 300 K vibrations. The sheet is cut from the 2H crystal, as r²SCAN+rVV10 relaxes that. Its edges are the free sheet's in HSE06, each moved as spin–orbit coupling moves r²SCAN's. The code is our DFT code, but for the crystal, the spin–orbit shifts and the glass's ε∞, which are VASP's.", "check_against_measurements": {"summary": "This method failed its check, against 20 barriers for holes by photoemission on MoS₂ and WS₂ of one or more layers. A change of insulator was 1.31 eV off (root mean square), where 0.5 was allowed and predicting no change gives 1.28. The values were 1.0 eV off, and the worst, one each of TiO₂ and ZnO, 2.5 eV. Three changes of channel on silica were 0.95 eV off, against 0.57. Six conduction edges by internal photoemission were from 0.4 eV too low to 1.4 eV too high. These figures are from before hydrogen was tethered to the anions in the melt. The channel's gap, which the barrier for electrons subtracts, is unchecked, as are the density, the permittivity and the bonds.", "properties": {}}, "caveats": ["The barriers rest on the dipoles of the film's faces, which the potential and the assumed amount of hydrogen set, and the standard errors leave that out. The potential feels no long-range field, and nothing keeps a film unpolarised. So a stack's barriers are for the film's middle, between faces whose own can differ by 2 eV. An insulator that is grown on a sheet may meet it quite differently, and its screening of the sheet's gap isn't included.", "A stack has a gap if r²SCAN gives it over 0.3 eV at its one k-point. The others are averaged in, and the mean is unsound if they are the majority.", "By our own rule, a cell is partly crystallised if its cations' strongest Bragg peak is over half a perfect crystal's. Glassy ones have 0.15 to 0.4 of it, and some lie between.", "The hybrid's gaps of these glasses can miss those of real films by about 2 eV either way. Silica's is 9.9 eV against a measured 8.9 (Afanas'ev and Stesmans, 2000).", "The quick quench leaves defects in some films, such as molecules of water, or silicon with under four anions."], "against_photoemission": "This very pair wasn't compared. In the check's ZrO₂ on monolayer WS₂, the barrier for holes is 0.57 eV below one group's measured value. This design may miss by another amount.", "this_stack": {"electron_barrier_ev": 0.76, "hole_barrier_ev": 2.701, "r2scan_gap_at_one_k_point_ev": 2.495}, "mean_of_all_stacks": {"electron_barrier_ev": 1.223, "hole_barrier_ev": 2.236, "percent_with_a_gap": 100.0}, "partly_crystallised": false, "strongest_bragg_peak_of_the_cations": 0.195, "closest_pair_across_without_hydrogen": {"atoms": "S–O", "angstrom": 3.02}, "hydrogens_on_no_anion": 0, "oxygens_with_two_or_more_hydrogens": 1, "quench_ps": 13.8, "structure_from_learned_potential": {"lattice_angstrom": [[10.97, 0.0, 0.0], [-5.485, 9.5, 0.0], [0.0, 0.0, 26.84]], "sites_fractional": [["W", 0.1496, 0.6668, 0.062], ["S", 0.8156, 0.3332, 0.0037], ["S", 0.8173, 0.334, 0.12], ["W", 0.3155, 0.9998, 0.0621], ["S", 0.9832, 0.6667, 0.0037], ["S", 0.9829, 0.6669, 0.1202], ["W", 0.149, 0.1663, 0.0614], ["S", 0.8168, 0.8332, 0.0034], ["S", 0.8167, 0.8346, 0.12], ["W", 0.3169, 0.5008, 0.0616], ["S", 0.9823, 0.1664, 0.003], ["S", 0.981, 0.1662, 0.1185], ["W", 0.4817, 0.8325, 0.0624], ["S", 0.15, 0.5004, 0.0035], ["S", 0.1495, 0.4989, 0.1199], ["W", 0.4835, 0.3336, 0.0616], ["S", 0.1494, 0.9999, 0.0035], ["S", 0.1487, 0.0013, 0.1202], ["W", 0.6502, 0.6672, 0.0617], ["S", 0.3163, 0.3336, 0.0034], ["S", 0.3165, 0.3338, 0.1191], ["W", 0.8158, 0.9994, 0.0613], ["S", 0.4835, 0.6676, 0.0036], ["S", 0.4831, 0.6664, 0.1201], ["W", 0.6489, 0.1677, 0.0623], ["S", 0.3162, 0.8333, 0.004], ["S", 0.3155, 0.8334, 0.1205], ["W", 0.8162, 0.5003, 0.0618], ["S", 0.4824, 0.1663, 0.0038], ["S", 0.482, 0.1672, 0.1203], ["W", 0.983, 0.8333, 0.0619], ["S", 0.65, 0.5004, 0.0035], ["S", 0.6497, 0.5006, 0.12], ["W", 0.9826, 0.3333, 0.0613], ["S", 0.6476, 0.0004, 0.0049], ["S", 0.6503, 0.0005, 0.1201], ["Zr", 0.2293, 0.8233, 0.7394], ["O", 0.0811, 0.6959, 0.4723], ["Zr", 0.8602, 0.0925, 0.7371], ["O", 0.3769, 0.6601, 0.5637], ["Zr", 0.6398, 0.5231, 0.8174], ["O", 0.4501, 0.5289, 0.3702], ["Zr", 0.7047, 0.6206, 0.6931], ["Zr", 0.7372, 0.6246, 0.5295], ["O", 0.2992, 0.1259, 0.5184], ["O", 0.1874, 0.8964, 0.6667], ["O", 0.9038, 0.786, 0.4823], ["O", 0.7291, 0.4016, 0.8387], ["Zr", 0.3069, 0.7004, 0.6284], ["O", 0.3013, 0.1806, 0.2705], ["O", 0.1114, 0.2061, 0.2084], ["O", 0.8802, 0.9928, 0.7958], ["O", 0.9125, 0.079, 0.4574], ["O", 0.0166, 0.2955, 0.712], ["O", 0.7068, 0.1501, 0.4019], ["Zr", 0.9567, 0.4941, 0.3272], ["O", 0.3514, 0.5083, 0.7406], ["O", 0.3548, 0.4026, 0.5826], ["O", 0.7578, 0.9678, 0.904], ["O", 0.1475, 0.001, 0.446], ["O", 0.2325, 0.8821, 0.3108], ["O", 0.8199, 0.4725, 0.3955], ["O", 0.4998, 0.1368, 0.6857], ["O", 0.5309, 0.2086, 0.4743], ["O", 0.6211, 0.8092, 0.4297], ["Zr", 0.5896, 0.8328, 0.5453], ["O", 0.5574, 0.6458, 0.5093], ["O", 0.2872, 0.8933, 0.537], ["O", 0.8305, 0.543, 0.6624], ["O", 0.1106, 0.4511, 0.5209], ["O", 0.2175, 0.2191, 0.6487], ["O", 0.1803, 0.1425, 0.8167], ["O", 0.4078, 0.2059, 0.3804], ["Zr", 0.677, 0.3468, 0.6302], ["Ta", 0.2316, 0.2012, 0.5759], ["O", 0.4188, 0.4197, 0.4664], ["O", 0.0985, 0.5288, 0.2737], ["O", 0.806, 0.3019, 0.3121], ["Zr", 0.566, 0.954, 0.4246], ["O", 0.12, 0.6449, 0.692], ["O", 0.7294, 0.7733, 0.5778], ["O", 0.9043, 0.8106, 0.3821], ["O", 0.0338, 0.7882, 0.7633], ["Zr", 0.4584, 0.0813, 0.5405], ["O", 0.0329, 0.2024, 0.5892], ["O", 0.5555, 0.4266, 0.6618], ["Zr", 0.0128, 0.8149, 0.3149], ["Ta", 0.5325, 0.6089, 0.4307], ["O", 0.1455, 0.3753, 0.8004], ["O", 0.3358, 0.6035, 0.4502], ["Zr", 0.7265, 0.3143, 0.4462], ["O", 0.9812, 0.9176, 0.2632], ["O", 0.6577, 0.9418, 0.7207], ["Zr", 0.3237, 0.2134, 0.4466], ["O", 0.5203, 0.8835, 0.6077], ["O", 0.7712, 0.1921, 0.7772], ["Zr", 0.2096, 0.6734, 0.4181], ["Zr", 0.3049, 0.1091, 0.6824], ["O", 0.8558, 0.1051, 0.2565], ["Zr", 0.1516, 0.5003, 0.7397], ["O", 0.5834, 0.9103, 0.3423], ["Zr", 0.2325, 0.4244, 0.3665], ["Zr", 0.8869, 0.955, 0.6075], ["O", 0.9638, 0.8742, 0.847], ["O", 0.6612, 0.673, 0.7626], ["O", 0.0539, 0.6943, 0.3782], ["Zr", 0.9602, 0.2909, 0.6412], ["O", 0.4086, 0.9419, 0.8], ["O", 0.0244, 0.0403, 0.7215], ["Zr", 0.0107, 0.7133, 0.6408], ["O", 0.7961, 0.0177, 0.5512], ["O", 0.8349, 0.0699, 0.6544], ["O", 0.3677, 0.8807, 0.4032], ["O", 0.7058, 0.6622, 0.8687], ["Zr", 0.3724, 0.4329, 0.6696], ["O", 0.9023, 0.6189, 0.2941], ["Zr", 0.7547, 0.1099, 0.3227], ["Ta", 0.2803, 0.3245, 0.7912], ["O", 0.7703, 0.2511, 0.6755], ["Ta", 0.0574, 0.9682, 0.78], ["Zr", 0.3139, 0.488, 0.5183], ["O", 0.3441, 0.2853, 0.7289], ["O", 0.8485, 0.2995, 0.4973], ["O", 0.1355, 0.0388, 0.3428], ["O", 0.3034, 0.6659, 0.3492], ["O", 0.9825, 0.495, 0.7762], ["O", 0.1321, 0.659, 0.5939], ["O", 0.8937, 0.3951, 0.5964], ["O", 0.0816, 0.4701, 0.3902], ["Zr", 0.9999, 0.0288, 0.403], ["O", 0.4032, 0.8354, 0.692], ["Zr", 0.1161, 0.8935, 0.5124], ["O", 0.1624, 0.3293, 0.306], ["Zr", 0.7461, 0.8547, 0.8482], ["O", 0.2902, 0.6901, 0.771], ["O", 0.5656, 0.8154, 0.8142], ["O", 0.3654, 0.1451, 0.603], ["Ta", 0.3345, 0.0963, 0.3219], ["Ta", 0.7953, 0.3729, 0.779], ["O", 0.3833, 0.7749, 0.2534], ["O", 0.9149, 0.0869, 0.3461], ["O", 0.6117, 0.155, 0.5938], ["O", 0.7017, 0.4624, 0.7481], ["Zr", 0.957, 0.2008, 0.5147], ["O", 0.1766, 0.2588, 0.5111], ["O", 0.535, 0.6511, 0.6748], ["Zr", 0.0667, 0.126, 0.2764], ["O", 0.0682, 0.9897, 0.5721], ["O", 0.9434, 0.6958, 0.5654], ["O", 0.5493, 0.9636, 0.5002], ["O", 0.4886, 0.0601, 0.308], ["O", 0.1788, 0.2469, 0.4079], ["Ta", 0.3943, 0.8455, 0.3178], ["O", 0.6934, 0.594, 0.4348], ["O", 0.2198, 0.4945, 0.6555], ["O", 0.4365, 0.4167, 0.8326], ["O", 0.254, 0.0199, 0.7536], ["Zr", 0.9788, 0.5234, 0.5372], ["Zr", 0.499, 0.7415, 0.7459], ["O", 0.8739, 0.7989, 0.6592], ["Ta", 0.9029, 0.6633, 0.4271], ["Zr", 0.5974, 0.0326, 0.6631], ["O", 0.6707, 0.4505, 0.5685], ["O", 0.8256, 0.5166, 0.4876], ["H", 0.209, 0.2492, 0.1991], ["H", 0.13, 0.4608, 0.2704], ["H", 0.2939, 0.6894, 0.2463], ["H", 0.8579, 0.1523, 0.226], ["H", 0.4606, 0.0423, 0.8017], ["H", 0.7228, 0.9899, 0.9335], ["H", 0.4685, 0.9046, 0.8129], ["H", 0.9692, 0.7941, 0.8584]]}, "structure_after_r2scan": {"lattice_angstrom": [[10.97, 0.0, 0.0], [-5.485, 9.5, 0.0], [0.0, 0.0, 26.84]], "sites_fractional": [["W", 0.1153, 0.6313, 0.0542], ["S", 0.7818, 0.2983, 0.9956], ["S", 0.7823, 0.2983, 0.1127], ["W", 0.2818, 0.965, 0.0543], ["S", 0.9489, 0.6317, 0.9957], ["S", 0.9487, 0.6314, 0.1127], ["W", 0.115, 0.1312, 0.0538], ["S", 0.7826, 0.7976, 0.9956], ["S", 0.7819, 0.7982, 0.1126], ["W", 0.2823, 0.4653, 0.0537], ["S", 0.949, 0.1318, 0.9954], ["S", 0.9477, 0.1305, 0.112], ["W", 0.4479, 0.7975, 0.0543], ["S", 0.1152, 0.465, 0.9954], ["S", 0.1156, 0.4642, 0.1124], ["W", 0.4494, 0.2983, 0.0537], ["S", 0.1151, 0.9642, 0.9955], ["S", 0.1152, 0.9658, 0.1128], ["W", 0.6155, 0.6315, 0.054], ["S", 0.2822, 0.2982, 0.9952], ["S", 0.2831, 0.2986, 0.1116], ["W", 0.782, 0.9645, 0.0538], ["S", 0.4493, 0.6323, 0.9954], ["S", 0.4484, 0.6309, 0.1126], ["W", 0.6152, 0.1321, 0.0543], ["S", 0.2816, 0.7981, 0.9958], ["S", 0.2816, 0.798, 0.1129], ["W", 0.7821, 0.465, 0.0541], ["S", 0.4486, 0.1311, 0.9955], ["S", 0.4486, 0.132, 0.1126], ["W", 0.9489, 0.7982, 0.0543], ["S", 0.616, 0.4652, 0.9953], ["S", 0.6153, 0.4648, 0.1125], ["W", 0.9486, 0.2979, 0.0539], ["S", 0.6138, 0.9649, 0.9963], ["S", 0.6155, 0.9648, 0.1126], ["Zr", 0.2423, 0.8385, 0.7412], ["O", 0.0955, 0.7092, 0.4752], ["Zr", 0.875, 0.096, 0.7366], ["O", 0.3856, 0.6777, 0.5594], ["Zr", 0.6445, 0.5114, 0.8106], ["O", 0.4686, 0.5492, 0.3743], ["Zr", 0.7064, 0.6355, 0.691], ["Zr", 0.7512, 0.6371, 0.5316], ["O", 0.3097, 0.1344, 0.5224], ["O", 0.1951, 0.9116, 0.6705], ["O", 0.9187, 0.7999, 0.4851], ["O", 0.67, 0.3398, 0.8175], ["Zr", 0.3251, 0.7075, 0.6271], ["O", 0.3123, 0.184, 0.2717], ["O", 0.1015, 0.2062, 0.2105], ["O", 0.8722, 0.9554, 0.7856], ["O", 0.9225, 0.0922, 0.458], ["O", 0.0319, 0.3176, 0.7163], ["O", 0.7162, 0.1621, 0.4068], ["Zr", 0.9653, 0.501, 0.3311], ["O", 0.3345, 0.5126, 0.7394], ["O", 0.3645, 0.4102, 0.5833], ["O", 0.7674, 0.9685, 0.8994], ["O", 0.1591, 0.0105, 0.4499], ["O", 0.2486, 0.8906, 0.3128], ["O", 0.8299, 0.4874, 0.3985], ["O", 0.4998, 0.1336, 0.6913], ["O", 0.54, 0.2204, 0.4779], ["O", 0.6233, 0.8217, 0.4483], ["Zr", 0.5995, 0.8391, 0.5428], ["O", 0.5609, 0.6378, 0.5156], ["O", 0.2963, 0.9056, 0.5466], ["O", 0.8352, 0.563, 0.6578], ["O", 0.1171, 0.4596, 0.5232], ["O", 0.2217, 0.2285, 0.6508], ["O", 0.1877, 0.1587, 0.8194], ["O", 0.4196, 0.2133, 0.383], ["Zr", 0.6834, 0.3618, 0.633], ["Ta", 0.2416, 0.2104, 0.5784], ["O", 0.4264, 0.427, 0.4669], ["O", 0.1049, 0.5283, 0.2793], ["O", 0.8165, 0.3076, 0.3174], ["Zr", 0.5742, 0.968, 0.4302], ["O", 0.1188, 0.6515, 0.6985], ["O", 0.7431, 0.7884, 0.5779], ["O", 0.9181, 0.8208, 0.3846], ["O", 0.0507, 0.8019, 0.7684], ["Zr", 0.4699, 0.0934, 0.5461], ["O", 0.044, 0.2144, 0.5905], ["O", 0.5573, 0.4377, 0.661], ["Zr", 0.0269, 0.8233, 0.3171], ["Ta", 0.5431, 0.6188, 0.4364], ["O", 0.1566, 0.3954, 0.8116], ["O", 0.3432, 0.6076, 0.4525], ["Zr", 0.7351, 0.3275, 0.4492], ["O", 0.9951, 0.9263, 0.266], ["O", 0.6665, 0.9442, 0.7194], ["Zr", 0.3352, 0.2192, 0.4493], ["O", 0.5372, 0.8929, 0.6081], ["O", 0.7972, 0.1878, 0.7797], ["Zr", 0.2198, 0.6813, 0.4212], ["Zr", 0.3111, 0.1228, 0.6876], ["O", 0.853, 0.1007, 0.2607], ["Zr", 0.1385, 0.5102, 0.7568], ["O", 0.5944, 0.9159, 0.3516], ["Zr", 0.2486, 0.4364, 0.3684], ["Zr", 0.8953, 0.9731, 0.6097], ["O", 0.9838, 0.9026, 0.8531], ["O", 0.6419, 0.6661, 0.7595], ["O", 0.068, 0.704, 0.3808], ["Zr", 0.9974, 0.3217, 0.6436], ["O", 0.4294, 0.9614, 0.8006], ["O", 0.0595, 0.0744, 0.7262], ["Zr", 0.024, 0.7273, 0.6444], ["O", 0.806, 0.0296, 0.5519], ["O", 0.8492, 0.1003, 0.6568], ["O", 0.3761, 0.8889, 0.4078], ["O", 0.7288, 0.6576, 0.8606], ["Zr", 0.3725, 0.4417, 0.671], ["O", 0.9138, 0.6273, 0.2975], ["Zr", 0.7627, 0.1147, 0.3264], ["Ta", 0.2854, 0.3396, 0.7931], ["O", 0.7743, 0.289, 0.69], ["Ta", 0.0704, 0.9796, 0.7844], ["Zr", 0.3199, 0.4924, 0.5199], ["O", 0.358, 0.3027, 0.7315], ["O", 0.8542, 0.3092, 0.5006], ["O", 0.1493, 0.0455, 0.3455], ["O", 0.3159, 0.6755, 0.3522], ["O", 0.9548, 0.4848, 0.7833], ["O", 0.1402, 0.6642, 0.5989], ["O", 0.9014, 0.3989, 0.6012], ["O", 0.0939, 0.4776, 0.3925], ["Zr", 0.0152, 0.0419, 0.4055], ["O", 0.4084, 0.8408, 0.6919], ["Zr", 0.1266, 0.9026, 0.5172], ["O", 0.18, 0.3354, 0.309], ["Zr", 0.7512, 0.8458, 0.8458], ["O", 0.2958, 0.7055, 0.7759], ["O", 0.5716, 0.8191, 0.8147], ["O", 0.3795, 0.1625, 0.6079], ["Ta", 0.3473, 0.1045, 0.324], ["Ta", 0.7813, 0.3472, 0.7628], ["O", 0.4255, 0.8047, 0.257], ["O", 0.9266, 0.095, 0.3489], ["O", 0.6246, 0.1665, 0.6006], ["O", 0.7235, 0.4947, 0.7415], ["Zr", 0.9645, 0.2112, 0.5161], ["O", 0.1847, 0.2647, 0.5126], ["O", 0.5244, 0.6576, 0.672], ["Zr", 0.0756, 0.1327, 0.278], ["O", 0.0759, 0.0002, 0.5758], ["O", 0.96, 0.7095, 0.5673], ["O", 0.5536, 0.9801, 0.5056], ["O", 0.505, 0.0687, 0.3137], ["O", 0.1927, 0.2559, 0.4094], ["Ta", 0.4103, 0.8552, 0.3216], ["O", 0.7082, 0.6115, 0.4408], ["O", 0.2204, 0.4932, 0.6454], ["O", 0.4436, 0.4338, 0.8313], ["O", 0.2682, 0.0334, 0.7584], ["Zr", 0.9852, 0.5301, 0.5422], ["Zr", 0.5004, 0.7469, 0.7472], ["O", 0.883, 0.8202, 0.6615], ["Ta", 0.9197, 0.6777, 0.4301], ["Zr", 0.6005, 0.0364, 0.6655], ["O", 0.6858, 0.4596, 0.5687], ["O", 0.8424, 0.5305, 0.49], ["H", 0.1904, 0.253, 0.1931], ["H", 0.1412, 0.4651, 0.2745], ["H", 0.3673, 0.7317, 0.2337], ["H", 0.8463, 0.1367, 0.2286], ["H", 0.4659, 0.0592, 0.8088], ["H", 0.7146, 0.0017, 0.9177], ["H", 0.485, 0.9237, 0.8164], ["H", 0.9883, 0.8239, 0.867]]}, "definitions": "The barrier for holes is the channel's valence edge less the insulator's, and that for electrons is the insulator's conduction edge less the channel's. By our own rule, the glass's valence edge passes over one filled level for every 20 anions, which in oxides usually puts it 0.2 to 0.7 eV under the highest, and with nitrogen can put it further. Its conduction edge passes over up to as many empty levels that are spread over fewer than ten atoms.", "run_times": ["r²SCAN and HSE06 on the channel in our DFT code, 2 runs (3 to 12 atoms): 22 to 28 s each on 16 vCPUs (AMD EPYC, Intel Xeon).", "melt, quench and vibrations of the glass with PET-MAD, 6 runs (93 atoms): 1,764 to 1,951 s each on 4 vCPUs (AMD EPYC).", "r²SCAN relaxation of the glass in our DFT code, 6 runs (93 atoms): 109 to 373 s each on 16 vCPUs (AMD EPYC, Intel Xeon).", "levels of the glass in our DFT code, once with HSE06 and twice with dielectric-dependent PBE0, 6 runs (93 atoms): 173 to 375 s each on 16 vCPUs (AMD EPYC).", "melt and quench of the film with PET-MAD, 16 runs (136 atoms): 1,076 to 2,406 s each on 4 vCPUs (AMD EPYC, Intel Xeon).", "relaxation of the sheet on the film with PET-MAD and D3, 16 runs (172 atoms): 397 to 988 s each on 4 vCPUs (AMD EPYC).", "r²SCAN+rVV10 relaxation of the stack in our DFT code, 16 runs (172 atoms): 67 to 182 s each on 16 vCPUs (AMD EPYC, Intel Xeon)."]}